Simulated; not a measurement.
{"formula": "Na2Cu(NO3)4", "space_group": "P2_1/c", "property": "barrier to an ion's migration", "of": {"ion": "Na", "charge": 1, "mechanism": "vacancy", "path": "the easiest"}, "method": {"name": "r²SCAN in a supercell, on paths from nudged elastic bands in the learned potential PET-OMat", "program": "The DFT code, with UPET 0.3.1 and ASE 3.30 for the paths", "known_error": "For vacancies of singly charged cations in eleven crystals in our tests, plain r²SCAN missed measured barriers by 0.1 eV on average, and at worst by 0.3 eV; none of those tests was on a magnet."}, "notes": ["The barrier is the least energy, above the lowest form of one isolated vacancy, at which the hops that were found join into an endless path. The energy to make the vacancy, its binding to other defects, and zero-point motion are left out.", "The supercell has 76 atoms and repeats every 10.4 Å, with the crystal's lattice held. The vacancy is made by removing Na⁺, against a uniform background charge, so no polaron goes with it.", "The potential's own figures and the size corrections come from structures that the learned potential PET-OMat relaxed and DFT didn't. The potential was trained on PBE, and has no notion of charge.", "Each energy has its own size correction, for the strain between the defect and its periodic copies, which the potential finds in a cell of 304 atoms.", "The limiting hop is that of DFT's path, and needn't be the one that sets the potential's own barrier.", "The search follows a limited number of forms and hops, and can miss a lower path.", "Fixed settings of the search for hops, unless a run says otherwise: BFGS relaxes the defect's forms to 0.015 eV/Å or for 150 steps, whichever comes first. Each hop is first relaxed halfway along, in up to 5 of the roomiest ways past the atoms in between. Only hops that may bear on a barrier, and a few more, get a band, by one of those ways. Another way gets one only if its middle lies below that band's top, so a lower way can be missed. A band starts with 5 to 9 images between its ends, and has springs of 1 eV/Å² and the improved tangent. FIRE moves it to 0.3 eV/Å or for 25 steps, and then, with its top image climbing and looser limits for the others, to 0.04 eV/Å or for 80 steps. A band that passes a resting place is split there. A top image that hasn't settled is then moved on its own, by BFGS. A hop is given up if its ends relax to other places, if over 0.12 eV/Å is left on its top image, or if an atom jumps over 2.2 Å between images. In a larger cell BFGS relaxes each form and saddle to 0.01 eV/Å or for 110 steps, with a saddle kept from moving along its unstable mode, or along its band if none is found. It counts as lost there if its fastest atom's distance to one of its 4 nearest neighbours changes by over 0.3 Å. Any band still running 120 minutes into the search is stopped, and so is any relaxation at 180 minutes.", "Fixed settings of the denser bands in PET-OMat: up to 12 hops that still have no saddle, and may decide the easiest path or the barrier that was asked for, get such bands from two starts, and keep the lower. Those have 7 to 35 images between their ends, whatever number the run has set, and springs of 5 eV/Å². FIRE moves them whole for up to 250 steps, and only then do their top images climb, by BFGS. They are given up 220 minutes into the search, and in this potential the search's other two limits on time are 180 minutes longer than usual.", "Fixed settings of DFT's correction of a hop: it takes up to 10 quasi-Newton steps, which start from the potential's force constants and move no atom over 0.2 Å. They end once the next is predicted to change the energy by under 0.02 eV, or 0.06 after the last that is allowed, and that change is added. A saddle whose first forces reach 0.15 eV/Å (rms) is also tested by a step off it, if any step is left.", "The remaining notes are on the crystal's structure and ground state.", "r²SCAN can choose the wrong magnetic order, or give one to a crystal that really has none."], "caution": "Some of these results are doubtful; see the notes after them.", "values": {"barrier_eV": 0.47, "path_crosses_the_crystal": "along a", "hops_calculated_in_DFT": [{"between": "two Na sites", "length_Å": 4.54, "saddle_above_the_lowest_form_eV": 0.43}, {"between": "two Na sites", "length_Å": 3.81, "saddle_above_the_lowest_form_eV": 0.47}, {"between": "two Na sites", "length_Å": 5.53, "saddle_above_the_lowest_form_eV": 0.61}], "neighbours_of_the_moving_ion": {"at_the_limiting_saddle": "4 O at 2.22 to 2.48 Å and 4 N at 3.03 to 3.32 Å", "nearest_other_atom_there": "O at 3.12 Å", "nearest_O_when_it_is_on_its_lattice_site": "6 at 2.36 to 2.51 Å"}, "size_correction_in_the_barrier_eV": -0.04, "by_the_learned_potential_alone": {"barrier_eV": 0.47, "energies_along_the_limiting_hop_without_size_correction_eV": [0.01, 0.08, 0.27, 0.46, 0.42, 0.33, 0.24, 0.1, 0.01], "limiting_hop_bows_by_Å": 0.5}}, "structure": {"cell": {"a": 6.989, "b": 7.705, "c": 8.946, "beta": 91.17}, "sites": [["Na", "4e", 0.2784, 0.0638, 0.3855], ["Cu", "2a", 0, 0, 0], ["N", "4e", 0.1428, 0.1019, 0.7276], ["N", "4e", 0.3043, 0.7118, 0.5608], ["O", "4e", 0.0466, 0.5251, 0.1886], ["O", "4e", 0.1494, 0.1453, 0.8675], ["O", "4e", 0.1678, 0.6992, 0.4626], ["O", "4e", 0.2348, 0.1916, 0.6411], ["O", "4e", 0.3252, 0.5971, 0.6554], ["O", "4e", 0.4083, 0.6588, 0.0535]], "relaxed_in": "r²SCAN", "starting_structure": "a calculated one from the Materials Project"}, "ground_state": {"method": "r²SCAN", "program": "dft", "energy_above_hull_meV_per_atom": 0, "magnetic_order": "ferromagnetic", "kind_of_order_is_decided_in_this_method": false}, "notes_on_the_results": {"notes": ["The supercell's net moment is 4.0 μB with the vacancy at rest, and 4.0 at the saddle. Each was started from one pattern of spins, and other states of the spins or orbitals, which weren't searched, could shift the barrier.", "On the potential's vacancy and saddle, r²SCAN found forces of 0.37 eV/Å (rms). Relaxing them in r²SCAN moved atoms by up to 0.15 Å. That took 1 step for the vacancy and 2 steps for the saddle.", "Of 10 candidate hops, the potential has a finished band for 4. With no correction for the cell's size, it has the limiting hop's top at 0.46 eV. The lowest hop that this calculation left to the potential is one of 5.31 Å in the bc plane, with its top at 0.96 eV. Those with no finished band include one of 6.99 Å along a, whose roughly relaxed middle lies at 1.09 eV.", "Joining hops into one network in all three directions takes 0.61 eV, by a calculation that rests partly on structures which only the potential relaxed.", "To the potential this lattice is squeezed, with a mean pressure of 1.9 GPa, which can shift its own values. PET-OMat takes no spins as input, and learned mostly from parallel ones.", "In the supercell the potential has 0.55 eV for the saddle that limits its own easiest path, and on the same structures, with no atom moved, a second potential, MACE-MPA-0, has 0.65 eV.", "The remaining notes are on the crystal's structure and ground state.", "The magnetic order is undecided, since the lowest states are too close to rank with confidence.", "The gap depends on the order: in r²SCAN and on the same k-points, another state, with opposed spins and no net moment, has a gap that is 0.05 eV wider.", "Without a U, the gap in r²SCAN of a compound with moments on an open d shell can be several times too narrow."]}, "run_times": {"this_property": ["The learned potential PET-OMat, relaxations and nudged elastic bands for a vacancy's hops, then single points of the smaller cell in MACE-MPA-0 (75 atoms, at least 4 paths, minima and saddles relaxed again with 303 atoms): 10 min on 16 vCPUs (AMD EPYC).", "The learned potential PET-OMat, finite-difference Hessian to precondition DFT's steps, 4 runs (75 atoms): 62 to 75 s each on 4 vCPUs (AMD EPYC), summing to 4.8 min.", "r²SCAN single point, 14 runs (75 atoms, 1 k-point, spin-polarised, charged cell): 26 to 74 s each on 4 vCPUs, summing to 9.6 min.", "Together these used 3.7 vCPU-hours."]}}